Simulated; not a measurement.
{"property": "adsorption energy", "adsorbate": "Hf(MeCp)2Me(OMe)", "adsorbate_name": "methoxo(methyl)bis(methylcyclopentadienyl)hafnium", "adsorbate_formula": "C14H20HfO", "surface": "bare β-Mo₂N(001)", "series": ["Adsorption of compounds of Hf on bare β-Mo₂N(001), changing the ligands"], "definition": "The energy of the slab with one adsorbate, less those of the relaxed clean slab and the free adsorbate, so that a negative one means binding. It has no zero-point, thermal or spin–orbit term.", "method": "Plane-wave PAW DFT, with a dipole correction and Gaussian smearing of 0.2 eV, extrapolated to none. r²SCAN+rVV10 relaxed the slabs at a cutoff of 570 eV with a shifted 2×2 mesh, and their energies are single points with a Γ-centred 3×3 mesh. rev-vdW-DF2 and vdW-DF2 each relaxed the lowest structure and its references again, with no search of its own (so a looser form may be lower in it) and with the slab scaled to its own lattice, at 510 eV (570 for vdW-DF2). The free adsorbate is in a box, at Γ with 0.01 eV of smearing, relaxed from a conformer that the learned potential OrbMol chose. The DFT code's cutoffs are the middle of a smooth edge, and its single points have its search for lower electronic states. The slab's runs have no spin, though r²SCAN+rVV10 would lower the clean one's free energy at this smearing by 0.04 eV by making it magnetic, which is probably an artefact.", "slab": "The slab was cut from the bulk crystal, with 4 atomic layers. The lowest 2 are held at the bulk's places. The best arrangements from annealing with the learned potential PET-MAD-S were at most 0.01 eV lower in DFT. Its cell has 64 Mo and 32 N, and one adsorbate on one side, which is 0.69 per nm².", "search": "The learned potential PET-MAD with D3 and another learned potential proposed poses from 240 starts and 48 further moves. DFT took a few steps in 16 trials, and went on to relax 5. The search was for the whole molecule, and didn't look for its reactions, whose products may lie much lower. A further search with PET-MAD, from 80 more starts, let the molecule's ligands slip on its metal, and DFT's trials include its best whole poses. Starts were put in contact, so a barrier may lie between the gas and a structure here.", "known_errors": "Against 5 measured energies of small molecules on RuO₂, IrO₂ and TiN, r²SCAN+rVV10 failed our check. It missed them by 0.47 eV on average (41% of their mean), mostly binding too strongly. The other methods' errors in the energies were 31% in rev-vdW-DF2, 17% in vdW-DF2 and 36% in RPBE. None of those adsorbates had Hf. Against the RPA on its own structures, on Cu, Ru, Mo and TiN, r²SCAN+rVV10 bound molecules more strongly by 0.42 eV on average (44%, in 38 cases), and atoms and radicals by 0.45 eV (12%, in 17). rev-vdW-DF2 did so by 21% and 13%. In 70 random cases, two searches that were at least as thorough as this one differed by over 0.05 eV in five (by up to 1.2 eV, or about 50%), and in a sixth only one of them found a minimum with the molecule whole. So a lower structure is missed in a few per cent or more. In 25 cases, 1.3 to 2 times the area moved the energy by 0.02 eV on average (1%), and 0.19 at most. On ten metallic faces two more held layers moved CO's and O's energies by 0.06 eV on average (2%), and by 0.13 at most.", "notes": ["A ligand has slipped or loosened, so that 7 of the molecule's 11 Hf–C bonds are still near a normal length.", "The energies here count from a higher, metastable form."], "doubts": ["Some of these results are doubtful; see the notes after them."], "adsorption_energy_eV": {"r²SCAN+rVV10": -3.04, "rev-vdW-DF2": -2.58, "vdW-DF2": -0.82}, "agreement": "The 3 functionals agree on the sign. They span 2.22 eV, or 73% of r²SCAN+rVV10's value.", "in_r²SCAN+rVV10": {"geometry": {"about": "A bond here is a distance within 0.4 Å of the sum of two covalent radii, or 0.3 Å with H.", "binding": "Its Hf is bonded to 1 Mo and 1 N of the surface; its O is bonded to 1 Mo of the surface; 3 of its C are each bonded to 1 Mo of the surface; 2 of its C are each bonded to 2 Mo of the surface; 2 of its H are each bonded to 1 Mo of the surface. Within the adsorbate 2 Hf–C bonds opened.", "bonds_to_the_surface": {"adsorbate Hf (which had bonds to 11 C and 1 O) to surface Mo (which had 3 N among its neighbours)": {"ang": [2.91], "bond_index_ICOBI": [0.36]}, "adsorbate Hf (which had bonds to 11 C and 1 O) to surface N (which had bonds to 5 Mo)": {"ang": [2.37], "bond_index_ICOBI": [0.43]}, "adsorbate O (which had bonds to 1 C and 1 Hf) to surface Mo (which had 2 N among its neighbours)": {"ang": [2.15], "bond_index_ICOBI": [0.34]}, "adsorbate C (which had bonds to 2 C, 1 H and 1 Hf) to surface Mo (which had 2 N among its neighbours)": {"ang": [2.25, 2.37, 2.38], "bond_index_ICOBI": [0.54, 0.27, 0.28]}, "adsorbate C (which had bonds to 2 C, 1 H and 1 Hf) to surface Mo (which had 3 N among its neighbours)": {"ang": [2.25, 2.27], "bond_index_ICOBI": [0.4, 0.38]}, "adsorbate C (which had bonds to 3 C and 1 Hf) to surface Mo (which had 3 N among its neighbours)": {"ang": [2.27], "bond_index_ICOBI": [0.52]}, "adsorbate C (which had bonds to 3 H and 1 Hf) to surface Mo (which had 3 N among its neighbours)": {"ang": [2.29], "bond_index_ICOBI": [0.48]}, "adsorbate H (which had bonds to 1 C) to surface Mo (which had 3 N among its neighbours)": {"ang": [2.06], "bond_index_ICOBI": [0.1]}}, "height_of_its_lowest_C_over_the_outermost_Mo_and_N_ang": 1.55, "its_most_changed_bonds_free_and_adsorbed_ang": {"Hf–C": [[2.536, 4.29], [2.534, 4.285], [2.555, 3.187], [2.53, 3.125]], "Hf–O": [[1.931, 2.046]], "C–C": [[1.418, 1.531], [1.421, 1.514], [1.409, 1.467], [1.405, 1.459]]}, "angles_free_and_adsorbed_deg": {"at its bonded O": [[156.0], [143.2]]}, "largest_move_in_the_slab_but_for_H_ang": {"Mo": 0.26}, "shortest_distance_to_its_periodic_images_ang": 3.17}, "parts_of_the_energy_eV": {"straining_the_slab": 1.02, "straining_the_adsorbate": 6.4, "between_its_periodic_images_without_the_slab": -0.02, "joining_the_two_in_those_shapes": -10.44}, "rVV10's_term_within_the_whole_eV": -1.5, "bader_charges_e": {"net_on_the_adsorbate's_atoms": -1.17, "at_its_closest_bonds_before_and_after": {"adsorbate Hf (which had bonds to 11 C and 1 O)": [2.27, 2.14], "surface N (which had bonds to 5 Mo)": [-1.52, -1.57], "adsorbate O (which had bonds to 1 C and 1 Hf)": [-1.24, -1.25], "adsorbate C (which had bonds to 3 C and 1 Hf)": [-0.1, -0.19]}}, "dipole_of_the_free_adsorbate_debye": 1.68, "work_function_clean_and_covered_eV": [3.79, 3.22], "d_band_centre_of_the_clean_site_from_the_fermi_level_eV": {"Mo": -0.35}, "other_relaxed_structures": [{"binding": "Its Hf is bonded to 1 N of the surface; its O is bonded to 1 Mo of the surface; 2 of its C are each bonded to 1 Mo of the surface; 1 of its C is bonded to 2 Mo of the surface; 1 of its H is bonded to 1 Mo of the surface. Within the adsorbate 2 Hf–C bonds opened and 1 Hf–H bond formed.", "closest_bonds": ["adsorbate Hf (which had bonds to 11 C and 1 O) to surface N (which had bonds to 5 Mo), 2.13 Å", "adsorbate O (which had bonds to 1 C and 1 Hf) to surface Mo (which had 2 N among its neighbours), 2.13 Å"], "energy_from_the_same_zero_eV": -2.57}, {"binding": "Its O is bonded to 1 Mo of the surface; 1 of its C is bonded to 1 Mo of the surface.", "closest_bonds": ["adsorbate O (which had bonds to 1 C and 1 Hf) to surface Mo (which had 3 N among its neighbours), 2.27 Å", "adsorbate C (which had bonds to 3 H and 1 Hf) to surface Mo (which had 2 N among its neighbours), 2.67 Å"], "energy_from_the_same_zero_eV": -1.89}, {"binding": "It is split into C13H17HfO (bonded to the surface's Mo) and CH3 (bonded to the surface's Mo). Within the adsorbate 1 Hf–C bond opened.", "energy_from_the_same_zero_eV": -2.64}], "structure": {"about": "In Å, from the slab's nearest atom, with z along the outward normal.", "cell_ang": [[12.014, 0.0, 0.0], [0.0, 12.014, 0.0], [0.0, 0.0, 30.0]], "adsorbate": ["Hf -5.47 1.34 2.51", "C -3.24 1.38 2.97", "C -2.55 2.63 2.41", "C -2.49 3.84 3.30", "C -1.32 2.17 1.75", "C -1.31 0.70 1.69", "C -2.56 0.22 2.27", "H -3.04 1.33 4.06", "H -3.48 4.25 3.50", "H -1.89 4.63 2.86", "H -2.04 3.58 4.28", "H -0.37 2.74 1.99", "H -0.37 0.13 2.02", "H -2.56 -0.76 2.75", "C -6.61 2.34 4.59", "C -7.64 1.75 3.82", "C -8.79 2.47 3.19", "C -7.41 0.36 3.81", "C -6.25 0.09 4.58", "C -5.74 1.32 5.05", "H -6.52 3.39 4.82", "H -9.39 3.00 3.93", "H -9.45 1.77 2.67", "H -8.45 3.23 2.47", "H -8.04 -0.37 3.32", "H -5.83 -0.88 4.78", "H -4.87 1.46 5.67", "C -5.44 -1.20 2.05", "H -6.29 -1.69 2.53", "H -4.76 -1.98 1.63", "H -4.78 -0.86 2.87", "C -5.86 4.59 2.62", "O -5.71 3.32 2.05", "H -5.21 5.32 2.07", "H -5.50 4.61 3.65", "H -6.90 4.93 2.60"], "nearest_atoms_of_the_slab": ["Mo 0.00 0.00 0.00", "Mo 0.01 2.94 -0.07", "Mo -5.96 3.03 -0.06", "Mo -2.87 0.01 0.05", "Mo -2.78 2.89 0.17", "Mo -6.06 -0.18 0.09", "Mo -5.94 5.93 -0.03", "Mo -5.94 -3.00 -0.09", "N -4.50 1.46 0.35", "N -7.52 4.51 0.22", "Mo -8.95 2.95 -0.02", "N -7.59 -1.59 0.26", "N -1.45 4.59 0.26", "N -10.45 1.47 0.24", "Mo -2.96 -3.14 -0.02", "N -1.43 -1.67 0.20", "N -4.50 7.45 0.30", "Mo -2.96 5.98 -0.11", "Mo -8.98 -0.03 -0.10", "Mo -4.48 -1.57 -1.76", "Mo -1.45 1.48 -1.79", "Mo -8.98 5.98 -0.12", "Mo 0.08 6.02 0.00", "Mo 0.06 -3.06 -0.10"]}}, "as_the_other_functionals_relaxed_it": {"rev-vdW-DF2": {"lattice_longer_by_percent": 0.3, "binding": "Its Hf is bonded to 1 Mo and 1 N of the surface; its O is bonded to 1 Mo of the surface; 2 of its C are each bonded to 2 Mo of the surface; 3 of its C are each bonded to 1 Mo of the surface; 2 of its H are each bonded to 1 Mo of the surface. Within the adsorbate 2 Hf–C bonds opened.", "bond_from_its_Hf_to_Mo_ang": 2.92}, "vdW-DF2": {"lattice_longer_by_percent": 2.9, "binding": "Its Hf is bonded to 1 Mo and 1 N of the surface; its O is bonded to 1 Mo of the surface; 3 of its C are each bonded to 1 Mo of the surface; 2 of its C are each bonded to 2 Mo of the surface; 1 of its H is bonded to 1 Mo of the surface. Within the adsorbate 4 Hf–C bonds opened.", "bond_from_its_Hf_to_Mo_ang": 3.02}}, "orbital_levels_from_the_vacuum_eV": {"about": "An empty level within 1.2 eV of the vacuum is left out.", "r²SCAN+rVV10": {"free_adsorbate": {"highest_filled": -5.34}}}, "notes_on_the_results": {"doubts": ["It counts as whole, but has 4 Hf–C bonds stretched by over 18%, and so has gone part of the way to a reaction."]}, "runs_below": "They are those on the slab with its adsorbate, and any that ran out of memory. The references' had like inputs, and are left out with their warnings. The first steps were stopped after six on purpose, which the DFT code can call a failure.", "run_times": ["relaxations with a learned potential, and not DFT (132 atoms): 45 s on one shared H100.", "search for poses with the learned potential PET-MAD-S 1.6.0 and D3, 2 runs (132 atoms): 1,662 to 1,746 s each on 16 vCPUs (AMD EPYC).", "r²SCAN+rVV10 first steps from several poses in the DFT code, 5 runs (132 atoms): 1,588 to 3,129 s each on 8 vCPUs (Intel Xeon).", "r²SCAN+rVV10 relaxation, 6 runs (132 atoms): 817 to 1,458 s each on 8 vCPUs (AMD EPYC).", "r²SCAN+rVV10 single point, 4 runs (132 atoms): 352 to 917 s each on 16 vCPUs (AMD EPYC).", "rev-vdW-DF2 relaxation (132 atoms): 2,177 s on 8 vCPUs (Intel Xeon).", "rev-vdW-DF2 single point (132 atoms): 115 s on 16 vCPUs (AMD EPYC).", "run in the DFT code that needed more memory: 286 s on 8 vCPUs (Intel Xeon).", "vdW-DF2 relaxation (132 atoms): 1,119 s on 16 vCPUs (AMD EPYC).", "vdW-DF2 single point (132 atoms): 118 s on 16 vCPUs (AMD EPYC)."]}